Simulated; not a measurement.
{"material": "Al0.67Sc0.33N with Ti on 6.25% of the cation sites and compensating vacancies on 2.08% of the cation sites, stress-free", "wanted": "its permittivity, stiffness and piezoelectric constants", "series": ["Wurtzites with 3 Ti on cation sites and 1 cation vacancy, in a cell of 48 formula units, stress-free: the host changes", "Al0.67Sc0.33N with 3 X on cation sites and 1 cation vacancy, in a cell of 48 formula units, stress-free: the element X changes", "Al0.67Sc0.33N with 3n Ti on cation sites and n cation vacancies, in a cell of 48 formula units, stress-free: the number n changes"], "method": "Plane-wave PAW DFT in our DFT code, at 0 K, in a neutral periodic cell of 48 formula units, Al28Sc16Ti3N48, with a smooth cutoff centred at 570 eV (510 in HSE06). Structures were searched with the learned potential PET-MAD, and relaxed on the forces of r²SCAN+rVV10. The cations are in one fixed quasi-random arrangement. Vacancies and guest anions are on the lowest sites that a search of the stress-free phase found. The cell's a and c are relaxed, and it keeps its hexagonal shape. Values in r²SCAN, PBEsol, LDA and HSE06 are each relaxed again in that functional, on its own lattice. Gaps are between the last filled and the first empty level on four k-points that include Γ, after a search for lower electronic states. Optical permittivities and Born charges are by perturbation theory, on k-points that our DFT code refines. The ions' harmonic response, the stiffness and the Berry phases are by finite differences on the k-point (¼, ¼, ¼), and in HSE06 on those four points.", "definitions": "Permittivities are relative and at fixed strain, stiffnesses are at fixed field, and piezoelectric constants are the proper ones. All are those of one domain, with no part from moving walls, hopping defects or a change of phase. Axis 3 is c, from a cation to the anion that it bonds along c, and the tensors are averaged about it. d33f = e33/C33 and e31f = e31 − e33·C13/C33 are a clamped film's, kt² = e33²/(e33² + ε₀·ε33·C33), and the sound speed is the longitudinal one at open circuit. The effective polar frequency is that at which one vibration with all the Born charges' strength would give the ions' part of the permittivity. The shifts are means along axis 3, for a field or a strain along it, and linearity is tested only there. Coordinations are Hoppe's effective ones.", "known_errors": ["Mean errors of r²SCAN+rVV10 against measurements at room temperature, with marks that were set beforehand: undoped wurtzites' stiffness, 5% on 15 values (mark 10%); undoped wurtzites' piezoelectric constants, 17% on 6 values (mark 20%); undoped wurtzites' static permittivity, 8% on 5 values (mark 15%); AlScN's stiffness, 5% on 14 values (mark 10%) and 8% on 6 changes with doping (mark 50%); AlScN's piezoelectric constants e, 10% on 11 values (mark 20%) and 22% on 2 changes with doping (mark 50%); AlScN's piezoelectric constants d, 13% on 7 values (mark 30%); d33 in wurtzite alloys other than AlScN, 57% on 4 values (mark 30%), which misses; their gain in d33, 37% on 6 changes with doping (mark 50%); AlN alloys' coupling, 36% on 7 values (mark 30%) and 65% on 2 changes with doping (mark 50%), which misses; AlN alloys' sound speed, 6% on 5 values (mark 7%) and 20% on 3 changes with doping (mark 50%); AlN alloys' static permittivity, 19% on 8 values (mark 20%); wurtzites' optical permittivity, 12% on 11 values (mark 10%) and 37% on 5 changes with doping (mark 50%), which misses.", "For AlN and its alloys alone, the sizes were off by these amounts: static permittivity −35 to +15% (9 values); constants e −13 to +24% (14 values); constants d −22 to +28% (9 values); coupling −4 to +94% (7 values); stiffness −16 to +14% (19 values); optical permittivity −6 to −3% (3 values).", "Most alloys' measured values are films' or resonators', and laboratories differ by up to about half, so that error may not all be the method's. Strained films, GaN's piezoelectric constants and hosts other than AlN, GaN and ZnO weren't checked against measurements.", "Against denser k-meshes, in three alloys, the semilocal permittivities, stiffnesses and e33 moved by 0.2% at most, and the shears' e by under 2%.", "In 8 polar cells VASP, along our DFT code's patterns of shifts, differed on average by 12.6% in the ions' part of ε33, 1.2% in e33 and 0.3% in C33.", "In 12 nitride alloys, the standard deviation between two or three quasi-random arrangements was 0 to 8% in e33, 1 to 12% in d33f and 0 to 5% in ε33."], "phases": {"wurtzite": {"static_permittivity_33": {"r²SCAN+rVV10": 17.54, "r²SCAN": 17.63, "PBEsol": 19.4, "LDA": 19.39, "HSE06": 17.36}, "static_permittivity_11": {"r²SCAN+rVV10": 10.12, "r²SCAN": 10.16, "PBEsol": 10.77, "LDA": 10.61, "HSE06": 9.88}, "optical_permittivity_33": {"r²SCAN+rVV10": 5.6, "r²SCAN": 5.56, "PBEsol": 6.22, "LDA": 6.21, "HSE06": 5.26}, "optical_permittivity_11": {"r²SCAN+rVV10": 5.29, "r²SCAN": 5.27, "PBEsol": 5.78, "LDA": 5.77, "HSE06": 4.99}, "e33_C_per_m2": {"r²SCAN+rVV10": 3.04, "r²SCAN": 2.89, "PBEsol": 3.5, "LDA": 3.77, "HSE06": 3.04}, "e31_C_per_m2": {"r²SCAN+rVV10": -0.76, "r²SCAN": -0.73, "PBEsol": -0.82, "LDA": -0.88, "HSE06": -0.74}, "e15_C_per_m2": {"r²SCAN+rVV10": -0.14, "r²SCAN": -0.13, "PBEsol": -0.14, "LDA": -0.14, "HSE06": -0.13}, "d33_pm_per_V": {"r²SCAN+rVV10": 38.2, "r²SCAN": 34.9, "PBEsol": 65.2, "LDA": 76.2, "HSE06": 39.9}, "d31_pm_per_V": {"r²SCAN+rVV10": -12.8, "r²SCAN": -11.6, "PBEsol": -21.5, "LDA": -25.0, "HSE06": -13.2}, "d15_pm_per_V": {"r²SCAN+rVV10": -1.3, "r²SCAN": -1.2, "PBEsol": -1.2, "LDA": -1.2, "HSE06": -1.1}, "d33f_pm_per_V": {"r²SCAN+rVV10": 18.0, "r²SCAN": 17.02, "PBEsol": 24.68, "LDA": 26.23, "HSE06": 18.5}, "e31f_C_per_m2": {"r²SCAN+rVV10": -3.17, "r²SCAN": -2.94, "PBEsol": -4.12, "LDA": -4.64, "HSE06": -3.21}, "thickness_coupling_kt2_percent": {"r²SCAN+rVV10": 26.1, "r²SCAN": 24.0, "PBEsol": 33.4, "LDA": 36.6, "HSE06": 26.8}, "C33_GPa": {"r²SCAN+rVV10": 169, "r²SCAN": 170, "PBEsol": 142, "LDA": 144, "HSE06": 164}, "C11_GPa": {"r²SCAN+rVV10": 298, "r²SCAN": 297, "PBEsol": 284, "LDA": 299, "HSE06": 302}, "C12_GPa": {"r²SCAN+rVV10": 160, "r²SCAN": 155, "PBEsol": 160, "LDA": 172, "HSE06": 158}, "C13_GPa": {"r²SCAN+rVV10": 134, "r²SCAN": 130, "PBEsol": 134, "LDA": 143, "HSE06": 133}, "C44_GPa": {"r²SCAN+rVV10": 113, "r²SCAN": 112, "PBEsol": 110, "LDA": 118, "HSE06": 115}, "sound_speed_along_c_km_per_s": {"r²SCAN+rVV10": 8.14, "r²SCAN": 8.08, "PBEsol": 7.84, "LDA": 7.98, "HSE06": 8.06}, "gap_eV": {"r²SCAN+rVV10": 2.65, "r²SCAN": 2.66, "PBEsol": 2.23, "LDA": 2.15, "HSE06": 3.59}, "lattice_constants_A": {"r²SCAN+rVV10": [3.316, 4.831], "r²SCAN": [3.317, 4.857], "PBEsol": [3.331, 4.766], "LDA": [3.313, 4.69], "HSE06": [3.317, 4.83]}, "what_explains_them_in_r²SCAN+rVV10": {"c_over_a": 1.457, "mean_u": 0.4167, "least_and_most_buckling_of_a_column_A": [-0.09, 0.54], "volume_per_cation_site_A3": 23.0, "density_g_per_cm3": 3.445, "by_element": {"Al": {"coordination": 4.0, "bond_A": 1.906, "bader_charge_e": 2.49, "born_charge_11_33_e": [2.69, 2.82], "shift_against_N_pm_per_MV_per_cm": 0.35, "shift_against_N_pm_per_percent_of_strain": 1.36}, "Sc": {"coordination": 4.1, "bond_A": 2.088, "bader_charge_e": 1.89, "born_charge_11_33_e": [3.07, 3.38], "shift_against_N_pm_per_MV_per_cm": 0.66, "shift_against_N_pm_per_percent_of_strain": 2.25}, "Ti": {"coordination": 4.1, "bond_A": 1.949, "bader_charge_e": 2.04, "born_charge_11_33_e": [3.58, 4.11], "shift_against_N_pm_per_MV_per_cm": 0.67, "shift_against_N_pm_per_percent_of_strain": 1.06}, "N": {"coordination": 3.7, "bond_A": 1.951, "bader_charge_e": -2.21, "born_charge_11_33_e": [-2.82, -3.03]}}, "largest_shear_stress_that_the_held_shape_leaves_GPa": 0.4, "vacancies'_and_guest_anions'_sites": [{"what": "cation vacancy", "bonded_sites": ["N", "N", "N", "N"], "nearest_dopant_A": 3.3}], "effective_polar_frequency_11_33_per_cm": [606, 412], "ions'_part_of_the_permittivity_33": {"linear": 11.94, "between fields of ±1 MV/cm": 11.94}, "with_the_ions_clamped": {"e33_C_per_m2": -0.36, "C33_GPa": 344}, "ions'_part_of_e33_C_per_m2": {"linear": 3.4, "between strains of ±0.5%": 3.4}}}}, "changes": {"from": "AlN with Sc on 33.3% of the cation sites, stress-free", "the wurtzite phase's static permittivity along c": {"r²SCAN+rVV10": 4.61, "r²SCAN": 4.74, "PBEsol": 5.49, "LDA": 5.63, "HSE06": 4.58, "methods_agree_on_the_sign": "yes"}, "the wurtzite phase's e33, in C/m²": {"r²SCAN+rVV10": 0.52, "r²SCAN": 0.48, "PBEsol": 0.81, "LDA": 0.92, "HSE06": 0.51, "methods_agree_on_the_sign": "yes"}, "the wurtzite phase's d33 with its plane clamped, in pm/V": {"r²SCAN+rVV10": 5.94, "r²SCAN": 5.7, "PBEsol": 10.16, "LDA": 10.94, "HSE06": 6.33, "methods_agree_on_the_sign": "yes"}, "the wurtzite phase's thickness coupling kt², in %": {"r²SCAN+rVV10": 5.1, "r²SCAN": 4.7, "PBEsol": 9.4, "LDA": 10.2, "HSE06": 5.4, "methods_agree_on_the_sign": "yes"}, "the wurtzite phase's C33, in GPa": {"r²SCAN+rVV10": -40, "r²SCAN": -43, "PBEsol": -43, "LDA": -43, "HSE06": -44, "methods_agree_on_the_sign": "yes"}}, "r²SCAN+rVV10_structure_of_the_wurtzite_phase": {"cell_A": [[9.948, 0.0, 0.0], [0.0, 11.486, 0.0], [0.0, 0.0, 9.662]], "fractional_positions": {"Al": "0.9996 0.0116 0.0080; 0.1673 0.2423 0.0054; 0.9986 0.1601 0.2566; 0.9941 0.0052 0.5064; 0.1524 0.2526 0.5057; 0.9981 0.1654 0.7573; 0.1661 0.4045 0.7592; 0.1572 0.9249 0.2590; 0.9927 0.4998 0.5186; 0.1635 0.9279 0.7542; 0.3335 0.1686 0.2665; 0.5052 0.4079 0.2652; 0.5121 0.2470 0.5025; 0.3372 0.4968 0.0146; 0.4984 0.7492 0.0030; 0.5100 0.9210 0.2619; 0.5105 0.7509 0.5070; 0.5032 0.9127 0.7488; 0.8352 0.2424 0.0055; 0.6699 0.1604 0.2599; 0.6733 0.9967 0.5095; 0.8332 0.2425 0.5070; 0.6733 0.1615 0.7533; 0.8357 0.9228 0.2614; 0.6731 0.5059 0.5099; 0.8327 0.7487 0.5221; 0.6678 0.6756 0.7521; 0.8382 0.9258 0.7476", "Sc": "0.1580 0.4072 0.2371; 0.9992 0.4980 0.9730; 0.1656 0.7586 0.9693; 0.1494 0.7520 0.5135; 0.3347 0.0014 0.0042; 0.5024 0.2522 0.0002; 0.3352 0.9963 0.4878; 0.3325 0.1673 0.7329; 0.4999 0.4174 0.7311; 0.3344 0.6754 0.2423; 0.3254 0.4943 0.4819; 0.3360 0.6636 0.7424; 0.6703 0.9977 0.9940; 0.8297 0.4099 0.2573; 0.8393 0.7586 0.9613; 0.6711 0.6720 0.2422", "Ti": "0.9944 0.6748 0.2192; 0.8306 0.4079 0.7390; 0.6598 0.4982 0.9932", "N": "0.9961 0.0030 0.2042; 0.1660 0.2282 0.2020; 0.9945 0.1664 0.4513; 0.1395 0.4104 0.4513; 0.0007 0.0075 0.6996; 0.1488 0.2500 0.7001; 0.0003 0.1732 0.9533; 0.1831 0.4063 0.9643; 0.9893 0.5019 0.1942; 0.1574 0.7656 0.2128; 0.9786 0.6554 0.4525; 0.1482 0.9261 0.4525; 0.9979 0.4753 0.7234; 0.1754 0.7678 0.7299; 0.0014 0.6670 0.0049; 0.1546 0.9380 0.9511; 0.3375 0.0025 0.2321; 0.5030 0.2452 0.2203; 0.3320 0.1849 0.4663; 0.5202 0.4118 0.4643; 0.3373 0.9906 0.7058; 0.5201 0.2430 0.7000; 0.3276 0.1726 0.9494; 0.4953 0.4273 0.9493; 0.3458 0.4888 0.2191; 0.5041 0.7681 0.1974; 0.3419 0.6759 0.4662; 0.5206 0.9102 0.4558; 0.3146 0.4853 0.6949; 0.5124 0.7537 0.7009; 0.3433 0.6564 0.9736; 0.4993 0.9026 0.9433; 0.6698 0.0016 0.2118; 0.8340 0.2349 0.2018; 0.6717 0.1611 0.4557; 0.8291 0.4114 0.4796; 0.6676 0.0015 0.7077; 0.8344 0.2381 0.7019; 0.6776 0.1709 0.9474; 0.8162 0.4022 0.9450; 0.6536 0.4905 0.1924; 0.8378 0.7688 0.1969; 0.6705 0.6654 0.4597; 0.8357 0.9165 0.4600; 0.6768 0.5146 0.7075; 0.8172 0.7658 0.7183; 0.6557 0.6623 0.9565; 0.8511 0.9347 0.9418"}}, "run_times": ["one phase's search with PET-MAD, and its r²SCAN+rVV10 relaxations in our DFT code, 2 runs (95 atoms): 527 to 822 s each on 8 vCPUs (AMD EPYC).", "r²SCAN+rVV10 relaxations and responses to fields and strains, for 1 phase, in our DFT code (95 atoms): 1,030 s on 16 vCPUs (AMD EPYC).", "the phases relaxed again in r²SCAN, in our DFT code, with steps from PET-MAD (95 atoms): 71 s on 8 vCPUs (AMD EPYC).", "r²SCAN relaxations and responses to fields and strains, for 1 phase, in our DFT code (95 atoms): 673 s on 16 vCPUs (AMD EPYC).", "the phases relaxed again in PBEsol, in our DFT code, with steps from PET-MAD (95 atoms): 68 s on 8 vCPUs (AMD EPYC).", "PBEsol relaxations and responses to fields and strains, for 1 phase, in our DFT code (95 atoms): 435 s on 16 vCPUs (Intel Xeon).", "the phases relaxed again in LDA, in our DFT code, with steps from PET-MAD (95 atoms): 59 s on 8 vCPUs (AMD EPYC).", "LDA relaxations and responses to fields and strains, for 1 phase, in our DFT code (95 atoms): 403 s on 16 vCPUs (AMD EPYC).", "HSE06 relaxations and responses to fields and strains, for 1 phase, in our DFT code (95 atoms): 145 s on one H200."]}